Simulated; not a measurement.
{"formula": "RbTlPuCl6", "space_group": "Cc", "property": "relaxed structure and formation energy", "method": {"name": "r²SCAN+U (U = 1 eV on Pu)", "program": "dft", "known_error": "On 18 oxides and halides of Np and Pu in our tests, each left out of the fit of its elements' energies, it missed measured formation enthalpies by 0.04 eV per atom on average, but, partly against estimated enthalpies, it put some halides 0.05 to 0.27 too low."}, "notes": ["A learned potential took the relaxation's first steps, and DFT finished it. No distortion of lower symmetry was looked for, except any that an order of spins or orbitals brings, so the crystal may be unstable against one.", "The values with spin–orbit coupling rest on a further run, with no atom moved and the spins started along c. All the others leave it out.", "The hull is built from a list of measured and predicted phases of these elements, in the same method. Most of those were relaxed by a learned potential and then loosely by DFT, which in a few left the potential's cell as it was.", "The energies of the metals with a U, and of O₂, F₂ and Cl₂, each have a shift that is fitted to measured formation enthalpies.", "The density takes Pu's mass number as 244.", "A label such as Cl1 counts that element's sites, in the structure's order.", "The formation energy is relative to bcc Rb, hcp Tl, Pu's fitted energy and Cl₂'s fitted energy.", "Our list of phases has no other structure of this formula, so none was compared.", "The moments on plutonium are the spins alone, without the orbital moment, which opposes the spin and is usually as large or larger. The real moments on plutonium, and their order, may be quite different, or they may vanish.", "Plutonium has no stable isotope, so this crystal is radioactive.", "The formation energy isn't corrected for spin–orbit coupling.", "In our tests on NpO₂ and PuO₂, the gap in r²SCAN+U was 0.9 to 1.4 eV too narrow (against the measured gaps in McCleskey et al., J. Appl. Phys. 113, 013515, 2013).", "r²SCAN+U can choose the wrong magnetic order, or give one to a crystal that really has none."], "caution": "Some of these results are doubtful; see the notes after them.", "values": {"formation_energy_eV_per_atom": -1.953, "energy_above_hull_meV_per_atom": 2, "band_gap_eV": 1.63, "gap_is_direct": false, "least_direct_gap_eV": 1.66, "density_g_per_cm3": 4.46, "volume_Å3_per_atom": 30.91, "magnetic_order": "ferromagnetic", "kind_of_order_is_decided_in_this_method": false, "net_moment_μB_per_formula_unit": 4.0, "band_gap_with_spin_orbit_eV": 1.55, "dimensions_of_bonding": 3, "is_polar": true, "nearest_neighbours_Å": {"Pu–Cl": 2.6, "Tl–Cl": 3.28, "Rb–Cl": 3.33}, "neighbours": {"Rb": "12 Cl at 3.33 to 4.17 Å [distorted RbCl₁₂ anticuboctahedron]", "Tl": "8 Cl at 3.28 to 3.71 Å [1 more Cl at 3.94 Å]", "Pu": "6 Cl (2 at 2.60 and 4 at 2.61 Å) [PuCl₆ octahedron, angles 84 to 97°]", "Cl1, Cl2 and Cl3": "1 Pu at 2.60 to 2.61 Å, 1 Tl at 3.28 to 3.36 Å and 2 Rb at 3.53 to 3.81 Å", "Cl4 and Cl5": "1 Pu at 2.61 Å, 1 Rb at 3.33 to 3.37 Å and 2 Tl at 3.45 to 3.71 Å", "Cl6": "1 Pu at 2.61 Å, 1 Tl at 3.32 Å and 2 Rb at 3.35 and 4.02 Å"}, "lowest_mixture_of_other_formulas": [{"formula": "Rb2PuCl6", "space_group": "P6_3mc", "share_of_atoms": 0.5, "formation_energy_eV_per_atom": -2.204, "structure_is_from": "the Materials Project"}, {"formula": "Tl2PuCl5", "space_group": "Pnma", "share_of_atoms": 0.333, "formation_energy_eV_per_atom": -1.865, "structure_is_from": "Alexandria"}, {"formula": "TlCl3", "space_group": "C2/m", "share_of_atoms": 0.111, "formation_energy_eV_per_atom": -0.859, "structure_is_from": "the Materials Project"}, {"formula": "PuCl3", "space_group": "P6_3/m", "share_of_atoms": 0.056, "formation_energy_eV_per_atom": -2.461, "structure_is_from": "the Materials Project"}], "energy_above_that_mixture_meV_per_atom": 2}, "structure": {"cell": {"a": 7.368, "b": 13.053, "c": 11.57, "beta": 90.01}, "sites": [["Rb", "4a", 0, 0.1695, 0], ["Tl", "4a", 0.0064, 0.4922, 0.7263], ["Pu", "4a", 0.0038, 0.1619, 0.612], ["Cl", "4a", 0.0601, 0.0014, 0.2357], ["Cl", "4a", 0.2125, 0.2706, 0.7466], ["Cl", "4a", 0.2332, 0.285, 0.2436], ["Cl", "4a", 0.2759, 0.448, 0.9924], ["Cl", "4a", 0.2865, 0.1023, 0.4943], ["Cl", "4a", 0.4544, 0.1651, 0.0031]], "relaxed_in": "r²SCAN+U (U = 1 eV on Pu)", "before_relaxation": {"source": "a calculated one from the Alexandria database", "space_group": "P-31c", "cell": {"a": 7.941, "c": 12.156}, "sites": [["Rb", "2c", "1/3", "2/3", 0.25], ["Tl", "2b", 0, 0, 0], ["Pu", "2d", "2/3", "1/3", 0.25], ["Cl", "12i", 0.067, 0.3938, 0.6273]]}}, "notes_on_the_results": {"notes": ["The crystal's relaxation moved far from the starting structure.", "The crystal's relaxation began in space group P-31c with 18 atoms in the primitive cell, and didn't keep that symmetry.", "Through its 8 Cl, Tl shares edges with 2 Tl and 3 Pu, and corners with 2 Pu. Through its 6 Cl, Pu shares edges with 3 Tl, and corners with 2 Tl. That count leaves out Rb.", "The magnetic order is undecided, since the lowest states are too close to rank with confidence. The spins lie 7.2 Å or more apart and hardly couple, so they would be paramagnetic at all but the lowest temperatures.", "Occupations of the f shells' natural orbitals, out of 1 for each spin, with U = 1 eV on Pu: Pu, majority 0.99 × 4, 0.20, 0.18, 0.09 and minority 0.12, 0.11, 0.10, 0.04 × 2, 0.03, 0.00. These 5f orbitals are found without spin–orbit coupling, which would mix them, so the real states are combinations of them.", "The electrons with a U may settle in several states, and this is the lowest that a search found in this cell. The orbitals with a U have less symmetry than the starting structure, and the atoms were free to follow. An order of f orbitals can distort a crystal far more here than it really does.", "The band gap is indirect, from a point near k = (0.06, 0.33, −0.25) to the zone-boundary point k = (0, 1, 0). Both edges of the gap belong to the majority spin. The least direct gap within one spin lies at a point near k = (0, 0.49, 0). Here k is in the reciprocal axes of the conventional cell."]}, "run_times": {"relaxation_and_ground_state": ["The learned potential PET-OMat, first guess at the structure, which DFT may not use (18 atoms): 18 s on 4 vCPUs (Intel Xeon).", "r²SCAN+U single point, 10 runs (18 atoms, spin-polarised): from 57 s (18 k-points, light settings) to 3.5 min (18 k-points) on 4 vCPUs (Intel Xeon), summing to 19 min.", "r²SCAN+U single point, 12 runs (spin-polarised, light settings): from 17 s (36 atoms, 9 k-points) to 3.0 min (36 atoms, 24 k-points) on 16 vCPUs, summing to 12 min.", "r²SCAN+U search for the lowest filling of the orbitals, 3 runs (18 atoms, spin-polarised, light settings): from 81 s (8 k-points) to 12 min (9 k-points) on 4 vCPUs, summing to 17 min.", "r²SCAN+U relaxation, 5 runs (18 atoms, spin-polarised): from 2.2 min (18 k-points, 3 steps) to 5.0 min (75 k-points, 2 steps) on 16 vCPUs (Intel Xeon), summing to 18 min.", "r²SCAN+U relaxation, unconverged (18 atoms, 18 k-points, spin-polarised, 30 steps): 10 min on 16 vCPUs (AMD EPYC).", "r²SCAN+U single point with band energies, 3 runs (18 atoms, spin-polarised): from 26 s (18 k-points, bands at 16 k-points) to 2.7 min (75 k-points, bands at 48 k-points) on 16 vCPUs, summing to 4.9 min.", "r²SCAN+U+SOC single point with band energies (18 atoms, 18 k-points, bands at 16 k-points): 2.5 min on 16 vCPUs (AMD EPYC).", "Together these used 15 vCPU-hours."]}}